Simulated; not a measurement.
{"formula": "Li2HfF6", "space_group": "P-31m", "property": "point defect", "of": {"defect": "interstitial H"}, "method": {"name": "r²SCAN supercell at one k-point, searched from several starting structures in PBEsol, relaxed in VASP, given its energies by single points in our DFT code, corrected for its size, and set against HSE06's band edges", "program": "VASP 6.6.1 for the supercells' structures, with our DFT code for their energies, our DFT code for the band edges and the permittivity, and pydefect 0.10.1 for the correction", "known_error": "Hydrogen's levels were 0.07 eV from measured ones on average in eight semiconductors, though in wide gaps it came out deep where a shallow state is also seen; formation energies were 0.5 eV off for Schottky and Frenkel pairs, nearly all in halides, and a like calculation of neutral oxygen vacancies was 0.8 eV off. All those tests but the oxygen vacancies' had VASP's energies for the supercells, and not our DFT code's. The cells weren't relaxed again in our DFT code, which would usually change the energies only slightly."}, "notes": ["Charges from +1 to −1 were calculated, in a supercell of 72 atoms whose images lie 9.9 Å apart. There, at one mean-value k-point, away from Γ, VASP relaxed ten defect structures with PBEsol, and then, with r²SCAN, the best at each charge that the defect held. A relaxation stops, often at its first step in the second functional, once it is predicted to gain under 4 meV more in the first or 8 meV in the second, and that gain is counted. One that runs out of steps may have up to 50 meV left. The size correction (after Kumagai and Oba) uses a static permittivity of 7.9 to 9.8 by axis.", "Only its likeliest places were calculated, so a lower one may have been missed. Only the nearest neighbours are listed, so longer bonds may be left out. HSE06 often makes so wide a gap too narrow, by a few tenths of an eV or, in the widest, by over 2 eV, so levels may lie further from one edge or both than is given, and one just inside the true gap may be missed. The edges' error also passes into the formation energies of charged states, and of those with a shallow or localised carrier.", "The remaining notes are on the crystal's structure and ground state.", "The gap of a halide in r²SCAN is typically 25 to 35% too narrow, by our tests."], "caution": "The crystal's structure or ground state is in some doubt; see the notes after the results.", "structure": {"cell": {"a": 4.942, "c": 4.62}, "sites": [["Li", "2c", "1/3", "2/3", 0], ["Hf", "1b", 0, 0, 0.5], ["F", "6k", 0.3293, 0, 0.2442]], "relaxed_in": "r²SCAN", "starting_structure": "a measured one from the Crystallography Open Database"}, "values": {"host_band_gap_eV": 9.9, "stable_charges": [1, -1], "transition_levels": [{"charges": "+1/-1", "above_valence_band_eV": 6.64, "below_conduction_band_eV": 3.26}], "formation_energy_with_fermi_level_at_valence_band_top_eV": {"+1": -3.86, "-1": 9.43}, "formation_energy_with_fermi_level_in_mid_gap_eV": 1.1, "growth_for_these_energies": {"favours_the_defect": "most", "chemical_potentials_from_elements_at_0_K_eV": {"H": -0.71}, "in_equilibrium_with": ["H₂ gas at 1000 K and 1 bar"]}}, "ground_state": {"method": "r²SCAN", "program": "our DFT code", "energy_above_hull_meV_per_atom": 0, "magnetic_order": "none"}, "notes_on_the_results": {"notes": ["Aligned by the mean electrostatic potential, HSE06's valence-band top lies 1.06 eV below r²SCAN's, and its conduction-band bottom 0.59 eV above r²SCAN's, whose gap is 8.25 eV with the supercell's settings. These values leave out spin–orbit coupling, which narrows the ground state's gap by 0.08 eV. Unless it is said below, a deep level stays put while those edges move, so its depth changes by that edge's shift.", "The formation energies and levels are from single points in our DFT code with r²SCAN, at the same k-point, on the structures that VASP relaxed: the perfect cell's and the defect's at charges of +1, 0 and −1. The elements' energies are our DFT code's too, as the chemical potentials are. The structures, the spins and the orbitals that decide which states count are VASP's. So are r²SCAN's own gap and band edges above.", "The level (+1/−1) takes more than one electron at once (negative U), and there the charge 0 lies 1.03 eV higher.", "At a charge of +1, it has 2 F at 1.15 Å. At a charge of −1, it has 2 Hf at 2.04 Å and 6 F at 2.26 Å.", "With the Fermi level at the valence-band top, the formation energy is 3.82 eV at a charge of 0. By these runs that charge is never stable.", "H₂ is taken as no richer than at 1000 K and 1 bar, and all else is at 0 K. Steam and hydrogen's other gaseous compounds are counted only as solids at 0 K, so in a crystal that hydrogen reduces easily the true formation energy is higher. With the Fermi level less than 3.86 eV above the valence-band top, or less than 0.48 eV below the conduction-band bottom, its energy is below zero, so it would form until it had pushed the Fermi level back.", "The remaining notes are on the crystal's structure and ground state.", "Learned potentials relaxed some other structures of this formula and put them higher, and DFT didn't calculate them, so one may still be lower."]}, "run_times": {"this_property": ["Our DFT code, r²SCAN single point (9 atoms, 5×5×5 k-mesh): 7 s on 4 vCPUs (Intel Xeon).", "Our DFT code, HSE06 single point with band energies (9 atoms, 4×4×4 k-mesh, bands at 2 k-points): 8 s on 16 vCPUs (AMD EPYC).", "Our DFT code, r²SCAN single point with band energies (9 atoms, 252 k-points, bands at 4 k-points): 10 s on 4 vCPUs (Intel Xeon).", "Our DFT code, r²SCAN DFPT Γ-point phonons, permittivity and Born charges with their ground state (9 atoms, 5×5×5 k-mesh, further k-points of its own for the field's response): 13 s on 16 vCPUs (Intel Xeon).", "pydefect, finite-size charge corrections, 10 runs: 2 s each on 4 vCPUs (AMD EPYC), summing to 20 s.", "Our DFT code, r²SCAN single point, 4 runs (1 k-point): from 20 s (73 atoms, charged cell) to 39 s (73 atoms, spin-polarised) on 4 vCPUs (Intel Xeon), summing to 1.8 min.", "Its runs, timed or not, include those on the perfect crystal, and any on an element, but not those behind its hull of competing phases."]}}